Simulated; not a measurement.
{"formula": "Ba3MoN4", "space_group": "Pbca", "property": "large polarons", "method": {"name": "r²SCAN, by Fröhlich's model and Feynman's solution of it, from the band masses, the Born charges and the vibrations at Γ", "program": "dft", "known_error": "In our tests on six simple semiconductors and halides, the electrons' coupling lay within 20% of the value that follows from measurements in five (listed by Devreese, arXiv:cond-mat/0004497) and was half of it in CuCl (whose measured phonon we took from memory), and holes, edges of d or f bands and compounds of Pb, Bi or Po weren't tested."}, "notes": ["Masses are in electron masses, at the polar phonons' energy from each band edge, and α is the Fröhlich coupling. The model leaves out short-range forces, which can trap a carrier whatever its α.", "Here k is in the reciprocal vectors of the cell that is given.", "The remaining notes are on the crystal's structure and ground state.", "The gap in r²SCAN is typically 20 to 30% too narrow, by our tests."], "structure": {"cell": {"a": 10.399, "b": 12.175, "c": 10.877}, "sites": [["Ba", "8c", 0.0313, 0.1054, 0.1256], ["Ba", "8c", 0.1252, 0.643, 0.0287], ["Ba", "8c", 0.1997, 0.1192, 0.7213], ["Mo", "8c", 0.198, 0.114, 0.4041], ["N", "8c", 0.0728, 0.0162, 0.3477], ["N", "8c", 0.1209, 0.2186, 0.5036], ["N", "8c", 0.1895, 0.5366, 0.5059], ["N", "8c", 0.2113, 0.6774, 0.273]], "relaxed_in": "r²SCAN", "starting_structure": "a calculated one from the Materials Project"}, "values": {"electron_frohlich_coupling": 2.7, "electron_polaron_binding_meV": 108, "electron_polaron_mass_m_e": 1.9, "hole_frohlich_coupling": null, "hole_polaron_binding_meV": null, "hole_polaron_mass_m_e": null, "mean_longitudinal_polar_phonon_meV": 39}, "ground_state": {"method": "r²SCAN", "program": "dft", "energy_above_hull_meV_per_atom": 0, "magnetic_order": "none"}, "notes_on_the_results": {"notes": ["ε∞ is 5.32 and ε₀ is 15.9, and 1/ε∞ − 1/ε₀, as a mean over directions, is 0.125. The longitudinal polar modes that screen most lie between 22 and 96 meV. One mean stands for them only roughly.", "Electrons, at a point near k = (0, 0.17, 0): the conductivity mass is 1.0, and α uses ⟨√m⟩² = 1.2. Summed over the polar modes, α is 2.70, and with a mean phonon of 39 meV the length √(ħ/2mω) is 9.2 Å. The polaron is bound by 108 meV, and its mass is 1.9. With the band's anisotropy, the coupling adds to the polaron's mass, to first order, as α = 3.14 would in a round band. By direction and band, the masses run from about 0.71 to 4.5 or more, so one mass stands for them only roughly.", "Holes, at Γ: by our interpolation, one of their bands is flat, or curves the other way, in some direction, so no mass is given, and the model isn't applied.", "Each band within 0.12 eV of an edge is calculated out to 0.4 Å⁻¹ from it, and interpolated smoothly between the calculated directions. The conductivity mass is from the carriers' mean squared speed in those bands, by Boltzmann's weights. Their kT is set to two fifths of the phonons' energy, so that a parabolic band's current would be carried at that energy.", "For the coupling and the range of masses, a band is taken as a parabola in each direction, which understates α and the polaron's mass where it flattens further out. Where it doesn't reach the phonons' energy, the parabola is fitted where it comes nearest to that, and is rough. In the coupling, a split-off band counts by its Boltzmann factor at 300 K, or is left out if it's over 0.04 eV away and flat in some direction. A polaron's mass is the conductivity mass times the factor that Feynman's whole solution gives for the ellipsoid that best fits its band."]}, "run_times": {"this_property": ["r²SCAN DFPT Γ-point phonons, permittivity and Born charges with their ground state (64 atoms, 3×3×3 k-mesh, further k-points of its own for the field's response): 20 s on one H100 GPU.", "r²SCAN single point with band energies, 3 runs (64 atoms, 8 k-points): from 19 s (bands at 1 k-point) to 2.4 min (bands at 99 k-points) on 16 vCPUs, summing to 3.5 min.", "r²SCAN single point with band energies (64 atoms, 8 k-points, bands at 169 k-points): 5.8 min on 16 vCPUs (Intel Xeon).", "Together these used 2.5 vCPU-hours and 20 s of an H100."]}}